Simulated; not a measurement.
{"series": "addition to dangling bonds, as the cover of the other sites changes (reaction: SiH₂(g) → SiH₂*; crystal: Si; face: (001)-2×1; at the two atoms of one dimer (bare Ge and bare Ge))", "what_changes": "the cover of the other sites", "about": "These values are gathered from the members' own records, and the series may have further members that aren't given here. A pair of members is compared in the methods that have both. The methods disagree on it if two put it in opposite orders, each by more than any stated margin, and it's otherwise too close to tell if one is within that margin. Signs are counted likewise. A percentage is null where the mean size is within the margin. Agreement between methods doesn't show that they're right.", "quantities": [{"quantity": "the largest rise on the whole way from the reactants to the products, any desorption included, in eV", "methods_and_checks": [{"for": ["Cl", "H"], "about": "Plane-wave PAW DFT on slabs in the DFT code, with no zero-point terms. A learned potential proposed the structures, r²SCAN+rVV10 converged them, and any other method is a single point on those. This sort of step missed our check against measurements. Against the measured activation energy of acetylene's sticking on Si(001), with zero-point terms added and the lowest of our mechanisms, r²SCAN+rVV10 was 0.50 eV too low (311% of its size). On the same structures the error was 0.48 eV (302%) in HSE06-D3(BJ), 0.41 eV (255%) in rev-vdW-DF2, 0.01 eV (6%) in RPBE. An apparent activation energy of sticking is only a rough measure of the saddle's energy from the gas. RPBE has no dispersion term, so can put a state that dispersion binds, as it does a large adsorbed molecule, far too high. The methods' agreement is therefore also counted without it. A value “on a cluster” is a hybrid's on the slab, corrected to the named method on a cluster that is cut from it, and so isn't independent of that hybrid's."}, {"for": ["none"], "about": "Plane-wave PAW DFT on slabs in the DFT code, with no zero-point terms. A learned potential proposed the structures, r²SCAN+rVV10 converged them, and any other method is a single point on those. This sort of step missed our check against measurements. Against the measured activation energy of acetylene's sticking on Si(001), with zero-point terms added and the lowest of our mechanisms, r²SCAN+rVV10 was 0.50 eV too low (311% of its size). On the same structures the error was 0.48 eV (302%) in HSE06-D3(BJ), 0.41 eV (255%) in rev-vdW-DF2, 0.01 eV (6%) in RPBE. An apparent activation energy of sticking is only a rough measure of the saddle's energy from the gas. RPBE has no dispersion term, so can put a state that dispersion binds, as it does a large adsorbed molecule, far too high. The methods' agreement is therefore also counted without it."}], "members": [{"member": "Cl", "note": "No saddle was found. Its own record lists a doubt.", "r²SCAN+rVV10": 0.0}, {"member": "H", "note": "No saddle was found. Its own record lists a doubt.", "r²SCAN+rVV10": 0.0}, {"member": "none", "note": "No saddle was found. Its own record lists a doubt.", "r²SCAN+rVV10": 0.0}]}, {"quantity": "the reaction energy, in eV", "methods_and_checks": [{"for": ["Cl", "H"], "about": "Plane-wave PAW DFT on slabs in the DFT code, with no zero-point terms. A learned potential proposed the structures, r²SCAN+rVV10 converged them, and any other method is a single point on those. This sort of step missed our check against measurements. Against the measured activation energy of acetylene's sticking on Si(001), with zero-point terms added and the lowest of our mechanisms, r²SCAN+rVV10 was 0.50 eV too low (311% of its size). On the same structures the error was 0.48 eV (302%) in HSE06-D3(BJ), 0.41 eV (255%) in rev-vdW-DF2, 0.01 eV (6%) in RPBE. An apparent activation energy of sticking is only a rough measure of the saddle's energy from the gas. RPBE has no dispersion term, so can put a state that dispersion binds, as it does a large adsorbed molecule, far too high. The methods' agreement is therefore also counted without it. A value “on a cluster” is a hybrid's on the slab, corrected to the named method on a cluster that is cut from it, and so isn't independent of that hybrid's."}, {"for": ["none"], "about": "Plane-wave PAW DFT on slabs in the DFT code, with no zero-point terms. A learned potential proposed the structures, r²SCAN+rVV10 converged them, and any other method is a single point on those. This sort of step missed our check against measurements. Against the measured activation energy of acetylene's sticking on Si(001), with zero-point terms added and the lowest of our mechanisms, r²SCAN+rVV10 was 0.50 eV too low (311% of its size). On the same structures the error was 0.48 eV (302%) in HSE06-D3(BJ), 0.41 eV (255%) in rev-vdW-DF2, 0.01 eV (6%) in RPBE. An apparent activation energy of sticking is only a rough measure of the saddle's energy from the gas. RPBE has no dispersion term, so can put a state that dispersion binds, as it does a large adsorbed molecule, far too high. The methods' agreement is therefore also counted without it."}], "members": [{"member": "Cl", "note": "Its own record lists a doubt.", "r²SCAN+rVV10": -3.56, "CCSD(T) on a cluster": -3.38, "HSE06-D3(BJ)": -3.51, "rev-vdW-DF2": -3.06, "RPBE": -2.6, "ωB97M-V": -3.21}, {"member": "H", "note": "Its own record lists a doubt.", "r²SCAN+rVV10": -3.47, "HSE06-D3(BJ)": -3.41, "rev-vdW-DF2": -2.98, "RPBE": -2.61, "ωB97M-V": -3.12}, {"member": "none", "note": "Its own record lists a doubt.", "r²SCAN+rVV10": -3.27, "HSE06-D3(BJ)": -3.2, "rev-vdW-DF2": -2.79, "RPBE": -2.42}], "agreement": {"margin": 0.03, "all methods but CCSD(T) on a cluster and RPBE": {"on_each_member's_sign": {"agree": 3, "disagree": 0}, "on_each_pair's_order": {"agree": 3, "disagree": 0}}, "all methods": {"on_each_member's_sign": {"agree": 3, "disagree": 0}, "on_each_pair's_order": {"agree": 2, "disagree": 0, "too_close_to_tell": 1}}, "HSE06-D3(BJ) against r²SCAN+rVV10": {"on_each_member's_sign": {"agree": 3, "disagree": 0}, "on_each_pair's_order": {"agree": 3, "disagree": 0}, "mean_difference": 0.06, "mean_absolute_difference_as_percent_of_the_mean_size": 1.7, "mean_absolute_difference_in_changes_between_members_as_percent_of_their_mean_size": 6.9}, "rev-vdW-DF2 against r²SCAN+rVV10": {"on_each_member's_sign": {"agree": 3, "disagree": 0}, "on_each_pair's_order": {"agree": 3, "disagree": 0}, "mean_difference": 0.49, "mean_absolute_difference_as_percent_of_the_mean_size": 14.3, "mean_absolute_difference_in_changes_between_members_as_percent_of_their_mean_size": 6.9}, "ωB97M-V against r²SCAN+rVV10": {"on_each_member's_sign": {"agree": 2, "disagree": 0}, "on_each_pair's_order": {"agree": 1, "disagree": 0}, "mean_difference": 0.35, "mean_absolute_difference_as_percent_of_the_mean_size": 10.0, "mean_absolute_difference_in_changes_between_members_as_percent_of_their_mean_size": 0.0}, "RPBE against r²SCAN+rVV10": {"on_each_member's_sign": {"agree": 3, "disagree": 0}, "on_each_pair's_order": {"agree": 2, "disagree": 0, "too_close_to_tell": 1}, "mean_difference": 0.89, "mean_absolute_difference_as_percent_of_the_mean_size": 25.9, "mean_absolute_difference_in_changes_between_members_as_percent_of_their_mean_size": 37.9}}}]}